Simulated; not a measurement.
{"formula": "ZrSiO4", "space_group": "I4_1/amd", "property": "a dopant's or impurity's charge states, levels and formation energy", "of": {"defect": "As on Si's site"}, "series": ["Guests on Si's site in ZrSiO4 (I4_1/amd)", "As on Si's site in different crystals"], "results": {"r²SCAN": {"method": {"name": "r²SCAN supercell at one k-point, searched from several starting structures in PBEsol, corrected for its size, and set against HSE06's band edges, with the energies of the states that are stable or nearly so from a larger supercell of 252 atoms", "program": "VASP 6.6.1 for the supercells and the alignment of the band edges, and our DFT code for the host's permittivities, gap in HSE06 and competing phases, with our own scripts for the search, the relaxations and the size correction", "known_error": "As it's run here, 16 levels of single donors were 0.12 eV from measured ones on average, or 39% of their mean depth. It gave no value for 4 more, which may be the harder ones. The tests of the method as it's run here weren't blind: the calculation, and our rules for which values count, were refined after results on those cases had been seen, though nothing was fitted to them. With earlier builds and no larger supercell, a blind test missed our pass mark on 20 donors, whose depths were 0.15 eV from measured ones on average (75% of the mean depth). Formation energies were checked only for 8 interstitial 3d metals in Si, and were 0.43 eV (16%) from measured ones on average, and mostly too low.", "formation_energies": "They are VASP's, all lowered by 0.08 eV, which is our DFT code's difference from it on single points at a charge of +1, each with its own elements. That is because VASP's PAW files here are lighter."}, "values": {"host_band_gap_in_HSE06_eV": 6.45, "stable_charges": [1, -1], "transition_levels": [{"charges": "+1/-1", "above_valence_band_eV": 4.24, "below_conduction_band_eV": 2.21}], "formation_energy_with_fermi_level_at_valence_band_top_eV": {"+1": -2.81, "0": 1.74, "-1": 5.67}, "formation_energy_with_fermi_level_in_mid_gap_eV": 0.42, "growth_for_these_energies": {"favours_the_defect": "most", "chemical_potentials_from_elements_at_0_K_eV": {"As": -0.79, "Si": -6.15}, "in_equilibrium_with": ["solid As₂O₃ from the Materials Project", "solid Zr₂O(AsO₄)₂ (structure by analogy)", "solid ZrO₂ from the Materials Project"]}, "capture_of_a_carrier": {"charge_before": -1, "captures": "hole", "zero_phonon_line_eV": 3.93, "relaxation_energy_eV": 1.38, "mean_phonon_energy_meV": 67, "huang_rhys_factor": 20.7, "classical_barrier_to_nonradiative_capture_eV": 1.19, "emission_peak_if_radiative_eV": 2.56, "emission_width_at_300_K_eV": 0.77}}, "bader_charges": {"method": "Bader's partition of r²SCAN's density in our DFT code, on VASP's structures and spins, in units of e. They are usually much smaller than formal charges.", "by_the_cell's_charge": {"+1": {"guest": 2.88, "atom_that_it_replaces": 3.32, "nearest_neighbours": [{"element": "O", "count": 4, "mean_charge": -1.26, "in_the_perfect_crystal": -1.52}]}, "−1": {"guest": 1.83, "atom_that_it_replaces": 3.32, "nearest_neighbours": [{"element": "O", "count": 4, "mean_charge": -1.27, "in_the_perfect_crystal": -1.52}]}}}, "second_code": {"method": "Our DFT code repeated the stable states in r²SCAN as single points on VASP's structures and spins, with its own PAW files and its own energies of the elements. It then searched each for a lower electronic state, with the spin free and the atoms held. The structures, the band edges, any change in a larger supercell and any hydrogen-like estimate are taken from the first calculation, so those aren't checked.", "levels_above_valence_band": {"(+1/−1)": {"VASP_eV": 4.24, "dft_eV": 4.28, "difference_as_percent_of_the_gap": 0.7}}, "formation_energy_from_the_elements_in_mid_gap": {"VASP_eV": 5.85, "dft_eV": 5.77, "difference_as_percent": -1.3}, "search_by_charge": {"+1": "It found no state more than 0.05 eV lower.", "−1": "It found no state more than 0.05 eV lower."}}, "g0w0": {"method": "Our DFT code ran G₀W₀ from r²SCAN, without spin–orbit coupling, on the host's own cell, with a k-mesh of 3×3×3, and on the defect's closed shells, with the supercell's 96 sites and one k-point. A closed shell's quasiparticle gives the level with the atoms held, and our own code corrects that for the cell's size, taking its charge as a point. VASP's energy of the relaxation that follows is added where an electron leaves, and subtracted where one arrives. A level that takes several electrons at once is the mean of its steps. These levels weren't converged in the cell's size or checked against measurements, and a d or f level can depend strongly on the functional from which G₀W₀ starts.", "host's_gap_eV": 7.19, "levels": {"(+1/−1)": {"r²SCAN's_level_as_percent_of_HSE06's_gap": 66, "doubt": "Our DFT code warned of this quasiparticle, or it mixes several of r²SCAN's orbitals.", "G₀W₀'s_level_above_its_valence_band_eV": 4.77, "as_percent_of_its_gap": 66, "steps": [{"from_charge": 1, "to_charge": 0, "G₀W₀'s_level_with_the_atoms_held_eV": 6.89, "r²SCAN's_relaxation_energy_eV": 1.61, "change_in_a_larger_supercell_eV": 0.03}, {"from_charge": -1, "to_charge": 0, "G₀W₀'s_level_with_the_atoms_held_eV": 2.86, "r²SCAN's_relaxation_energy_eV": 1.38, "change_in_a_larger_supercell_eV": -0.01}]}}}}, "HSE06": {"method": {"name": "HSE06 supercell at one k-point, with the atoms relaxed from where r²SCAN left them after a search in PBEsol, and corrected for its size, with r²SCAN's changes of energy in a larger supercell of 252 atoms", "program": "Our DFT code, after the semilocal runs in VASP 6.6.1, with our own scripts for the search, the relaxations and the size correction", "known_error": "As it's run here, 19 levels of single donors were 0.10 eV from measured ones on average, or 32% of their mean depth. It gave no value for 1 more, which may be the harder ones. The tests of the method as it's run here weren't blind: the calculation, and our rules for which values count, were refined after results on those cases had been seen, though nothing was fitted to them. With an earlier build of VASP, no larger supercell and the atoms held, a blind test missed our pass mark on 20 donors, whose depths were 0.13 eV from measured ones on average (59% of the mean depth)."}, "values": {"host_band_gap_eV": 6.46, "stable_charges": [1, -1], "transition_levels": [{"charges": "+1/-1", "above_valence_band_eV": 4.38, "below_conduction_band_eV": 2.08}]}}, "DD-RSH-CAM": {"method": {"name": "DD-RSH-CAM supercell at one k-point, with the atoms relaxed from where r²SCAN left them after a search in PBEsol, and corrected for its size, with r²SCAN's changes of energy in a larger supercell of 252 atoms", "program": "Our DFT code, after the semilocal runs in VASP 6.6.1, with our own scripts for the search, the relaxations and the size correction", "known_error": "As it's run here, 20 levels of single donors were 0.15 eV from measured ones on average, or 50% of their mean depth, and mostly too deep. The tests of the method as it's run here weren't blind: the calculation, and our rules for which values count, were refined after results on those cases had been seen, though nothing was fitted to them. With an earlier build of VASP, no larger supercell and the atoms held, a blind test missed our pass mark on 17 donors, whose depths were 0.19 eV from measured ones on average (79% of the mean depth)."}, "values": {"host_band_gap_eV": 8.0, "stable_charges": [1, -1], "transition_levels": [{"charges": "+1/-1", "above_valence_band_eV": 5.59, "below_conduction_band_eV": 2.4}]}}}, "agreement": "The functionals r²SCAN, HSE06 and DD-RSH-CAM agree that this defect can turn positive (a donor level) or negative (an acceptor level), and that it is stable at a charge of +1 and −1. A level counts here however deep it is, and needn't dope the crystal. The one level that can be compared is (+1/−1): r²SCAN, HSE06 and DD-RSH-CAM put it 66%, 68% and 70% of the way up their gaps, and differ by 4% of the gap. These results aren't independent: the hybrids start from r²SCAN's structures and spins, or from each other's, and try no other charge, and r²SCAN takes HSE06's band edges.", "formation_energy_from_the_elements_in_mid_gap": {"about": "The guest comes from its element at 0 K, and any atom that it replaces returns to its own, so no compound limits their chemical potentials. The Fermi level is in the middle of HSE06's gap, and each method has its own lowest charge there. The elements have r²SCAN's structures and magnetic orders in each method, but for weak moments and moves worth under 0.05 eV, and any change that r²SCAN found in a larger supercell is added in each. Unless it's noted otherwise, the r²SCAN and rev-vdW-DF2 values are VASP's, shifted by our DFT code's difference from it on single points in r²SCAN. The HSE06 value comes from the same code and supercells as its levels, with no dispersion forces. The rev-vdW-DF2 value comes from single points in VASP on r²SCAN's structures and spins, at each charge within 0.5 eV of the lowest in r²SCAN. HSE06's and rev-vdW-DF2's formation energies haven't been checked against measurements.", "r²SCAN": {"program": "VASP, shifted towards our DFT code", "charge": 1, "energy_eV": 5.77}, "HSE06": {"program": "our DFT code", "charge": 1, "energy_eV": 5.56, "by_charge_with_fermi_level_at_valence_band_top_eV": {"+1": 2.33, "−1": 11.09}}, "rev-vdW-DF2": {"program": "VASP, shifted towards our DFT code", "charge": 1, "energy_eV": 5.79}, "agreement": {"on_the_sign": "they agree", "spread_eV": 0.23, "spread_as_percent_of_the_mean_size": 4}}, "explaining_quantities": {"about": "These are for the first supercell, and the charges that came out stable, except those whose energy is only an estimate. Each functional relaxes from the last one's structure, and stops once it's predicted to gain under 8 meV more (16 in r²SCAN, after its first step), so distances may be a few hundredths of an Å off its own minimum, or still the last one's. One k-point can split bonds that should be equal, by as much as 6% for a soft centre in a narrow gap, and so a splitting of that size doesn't show a real distortion. A guest's move off its site may be false too. Orbitals are Kohn–Sham ones at the supercell's one k-point, which misses the band edges, and count from that functional's own valence-band top with no correction for the cell's charge, so they aren't transition levels. The nearest atoms needn't all be bonded.", "host_band_edges_on_r²SCAN's_structure_with_the_mean_potentials_aligned": {"r²SCAN": {"valence_band_top_eV": 0.0, "conduction_band_bottom_eV": 5.23}, "HSE06": {"valence_band_top_eV": -0.82, "conduction_band_bottom_eV": 5.63}}, "host_static_permittivity_in_r²SCAN_principal_values": [11.9, 12.6, 12.6], "r²SCAN": {"moments_and_shares": "within VASP's atomic spheres", "nearest_atoms_of_the_replaced_atom_Å": {"O": [1.62, 1.62, 1.62, 1.62]}, "by_charge": {"+1": {"no_atom_moved_in_this_functional": true, "nearest_atoms_Å": {"O": [1.68, 1.68, 1.68, 1.68]}, "guest_off_its_site_Å": 0.0, "largest_move_of_a_host_atom_Å": 0.08, "the_cell's_moment_μB": 0, "highest_filled_orbital": {"eV": -0.06, "percent_on_the_guest": 0}, "lowest_empty_orbital": {"eV": 5.03, "percent_on_the_guest": 22}}, "-1": {"nearest_atoms_Å": {"O": [1.83, 1.83, 1.92, 1.93]}, "guest_off_its_site_Å": 0.42, "largest_move_of_a_host_atom_Å": 0.63, "the_cell's_moment_μB": 0, "highest_filled_orbital": {"eV": 2.31, "percent_on_the_guest": 29}, "lowest_empty_orbital": {"eV": 5.23, "percent_on_the_guest": 0}}}}, "HSE06": {"moments_and_shares": "Hirshfeld's and Voronoi's, in our DFT code", "nearest_atoms_of_the_replaced_atom_Å": {"O": [1.62, 1.62, 1.62, 1.62]}, "by_charge": {"+1": {"nearest_atoms_Å": {"O": [1.66, 1.66, 1.66, 1.66]}, "guest_off_its_site_Å": 0.0, "largest_move_of_a_host_atom_Å": 0.07, "the_cell's_moment_μB": 0, "highest_filled_orbital": {"eV": -0.06, "percent_on_the_guest": 0}, "lowest_empty_orbital": {"eV": 6.41, "percent_on_the_guest": 2}}, "-1": {"nearest_atoms_Å": {"O": [1.81, 1.81, 1.92, 1.93]}, "guest_off_its_site_Å": 0.4, "largest_move_of_a_host_atom_Å": 0.61, "the_cell's_moment_μB": 0, "highest_filled_orbital": {"eV": 2.68, "percent_on_the_guest": 33}, "lowest_empty_orbital": {"eV": 6.45, "percent_on_the_guest": 0}}}}, "DD-RSH-CAM": {"moments_and_shares": "Hirshfeld's and Voronoi's, in our DFT code", "nearest_atoms_of_the_replaced_atom_Å": {"O": [1.62, 1.62, 1.62, 1.62]}, "by_charge": {"+1": {"nearest_atoms_Å": {"O": [1.66, 1.66, 1.66, 1.66]}, "guest_off_its_site_Å": 0.0, "largest_move_of_a_host_atom_Å": 0.09, "the_cell's_moment_μB": 0, "highest_filled_orbital": {"eV": -0.05, "percent_on_the_guest": 0}, "lowest_empty_orbital": {"eV": 7.96, "percent_on_the_guest": 2}}, "-1": {"nearest_atoms_Å": {"O": [1.79, 1.79, 1.92, 1.93]}, "guest_off_its_site_Å": 0.38, "largest_move_of_a_host_atom_Å": 0.59, "the_cell's_moment_μB": 0, "highest_filled_orbital": {"eV": 3.21, "percent_on_the_guest": 36}, "lowest_empty_orbital": {"eV": 7.99, "percent_on_the_guest": 2}}}}}, "structure": {"host": {"relaxed_in": "r²SCAN", "relaxed_by": "our DFT code", "origin_choice": 2, "cell": {"a": 6.623, "c": 5.988}, "sites": [["Zr", "4a", 0, 0.75, 0.125], ["Si", "4b", 0, 0.25, 0.375], ["O", "16h", 0, 0.066, 0.1958]], "starting_structure": "a measured one from the Crystallography Open Database"}, "defect_in_r²SCAN": {"supercell_vectors_Å": [[6.623, -6.623, 5.988], [6.623, 6.623, 5.988], [-6.623, -6.623, 5.988]], "the_16_nearest_atoms_from_the_guest_by_charge_Å": {"+1": [["O", 0.0, -1.24, -1.14], ["O", -1.24, 0.0, 1.14], ["O", 0.0, 1.24, -1.13], ["O", 1.24, -0.01, 1.14], ["Zr", 0.0, 0.0, 3.07], ["Zr", 0.0, 0.0, -3.07], ["O", 0.0, 2.08, 2.57], ["O", -2.08, 0.0, -2.57], ["O", 2.08, 0.0, -2.57], ["O", 0.0, -2.08, 2.57], ["O", 1.21, -3.29, 0.42], ["O", 3.29, 1.22, -0.42], ["O", -1.22, -3.3, 0.42], ["O", -3.3, 1.22, -0.42], ["O", -3.3, -1.21, -0.42], ["O", 3.3, -1.22, -0.42]], "-1": [["O", 0.26, 1.43, -1.11], ["O", 1.43, 0.27, 1.11], ["O", -1.03, 0.8, 1.41], ["O", 0.8, -1.03, -1.42], ["Zr", 0.36, 0.25, -3.02], ["Zr", 0.24, 0.37, 3.02], ["O", 0.24, -1.76, 2.55], ["O", -1.77, 0.25, -2.56], ["O", -2.98, -0.88, -0.37], ["O", -0.89, -2.98, 0.36], ["Si", 0.3, -2.98, 1.47], ["Si", -2.99, 0.31, -1.48], ["O", 1.54, -3.01, 0.44], ["Zr", 0.34, -3.02, -1.58], ["Zr", -3.02, 0.35, 1.57], ["O", -3.02, 1.55, -0.44]]}}}, "notes": {"on all the methods": ["Charges from +1 to −1 were calculated, in a supercell of 96 atoms whose images lie 11.1 Å apart. There, at one mean-value k-point, away from Γ, VASP relaxed 24 defect structures with PBEsol, and then, with r²SCAN, the best at each charge that the defect held. A relaxation stops, often at its first step in the second functional, once it is predicted to gain under 4 meV more in the first or 8 meV in the second (16 after its first step), and that gain is counted. One that runs out of steps may have up to 50 meV left. The size correction (after Kumagai and Oba) uses a static permittivity of 11.9 to 12.6 by axis. Of the structures in PBEsol, 12 began from random distortions, at charges of +1, 0 and −1. Where PBEsol left other forms near the best there, the lowest few were relaxed in r²SCAN too. Last, two in PBEsol began from the best structure of a nearby charge. That stage found no clearly lower state that is counted.", "Only the nearest neighbours are listed, so longer bonds may be left out.", "Every value leaves out spin–orbit coupling, which in r²SCAN hardly changes the host's gap.", "The host was relaxed with its symmetry kept. On a coarser k-mesh that both codes took, VASP's gap with the supercell's PAW files differs from our DFT code's in HSE06 by +0.007 eV (+0.1%), and in DD-RSH-CAM by +0.024 eV (+0.3%).", "DD-RSH-CAM's share of exact exchange comes from the electronic permittivity in r²SCAN, and wasn't made self-consistent. Fitted to the screening in the random-phase approximation on r²SCAN's bands, its inverse range is 1.47 Å⁻¹.", "The search can still miss a lower structure. In 91 settled defects of a random sample, twelve further random starting structures at each charge that they held lowered the least energy at some Fermi level by over 0.1 eV in 11, in r²SCAN's first supercell. The median of those falls was 0.4 eV (17% of the gap), and the largest 1.9 eV. Counting unstable charges too, 27 of 424 states fell by over 0.1 eV. This record's values include no such further random structures.", "To scale any error here, 0.1 eV is 1.6% of this crystal's gap in HSE06. The tests and other runs of ours that the methods' notes cite mostly used earlier builds of the programs."], "on r²SCAN": ["Aligned by the mean electrostatic potential, HSE06's valence-band top lies 0.82 eV below r²SCAN's, and its conduction-band bottom 0.40 eV above r²SCAN's, whose gap is 5.23 eV with the supercell's settings. Unless it is said below, a deep level stays put while those edges move, so its depth changes by that edge's shift.", "With r²SCAN, VASP also relaxed the states that are stable or nearly so in a larger supercell, of 252 atoms whose images lie 14.5 Å apart, and corrected them likewise. That changed their energies by −0.04 eV at +1, −0.01 eV at 0 and −0.02 eV at −1. The results include those changes, while the structures and the relaxation that follows a capture are the first cell's. Any other charge takes the change of the nearest one that was repeated. Counting from the valence-band top, the first cell alone gave (+1/−1) at 4.23 eV.", "The level (+1/−1) takes more than one electron at once (negative U), and there the charge 0 lies 0.31 eV higher.", "At a charge of +1, it has 4 O at 1.68 Å, where Si had 4 O at 1.62 Å. At a charge of −1, it has 4 O at 1.83 to 1.93 Å, where Si had 4 O at 1.62 Å, and lies 0.4 Å off the site.", "At a charge of −1 the defect can capture a hole from the valence-band top, which frees 3.93 eV. The atoms then move, by 2.4 amu^½ Å in mass-weighted distance, and give 1.38 eV to phonons, so the emission peaks at 2.56 eV. Of that relaxation, 0.33 eV is the correction for the cell's size, mostly for the ions' polarisation beyond it. The motion and its forces are only those within the cell. By the forces that set off that motion, the phonons' mean energy is 67 meV, and so the Huang–Rhys factor is 21. That makes the band 0.71 eV wide at half its height in the cold, and 0.77 eV at 300 K. The two states' parabolas cross 1.2 eV up, which is the classical barrier to capture without light. Any error in HSE06's gap passes into these energies. This capture is at the level (0/−1), 3.93 eV above the valence-band top and 2.51 eV below the conduction-band bottom. That isn't among the levels above, since the state at a charge of 0 misses being stable by 0.31 eV where it comes nearest. In that state, with one unpaired electron and 83% of the atoms' spin on one As and two O, it has 4 O at 1.76 to 1.81 Å, where Si had 4 O at 1.62 Å, and lies 0.3 Å off the site. Stiff modes rule the phonons' mean energy, so the Huang–Rhys factor is a lower bound. The hole is taken from its band's edge, though by this method it first traps itself in this crystal, by 0.32 eV, which would lower the zero-phonon line by as much. In our tests of an earlier version of this method in GaN, emission peaks were 0.15 to 0.9 eV too low, or 4 to 26% of its gap.", "O₂ is taken as no richer than at 1000 K and 1 bar, and all else is at 0 K. With the Fermi level less than 2.81 eV above the valence-band top, or less than 0.78 eV below the conduction-band bottom, its energy is below zero, so it would form until it had pushed the Fermi level back.", "HSE06 often makes so wide a gap too narrow, by a few tenths of an eV or, in the widest, by over 2 eV, so levels may lie further from one edge or both than is given, and one just inside the true gap may be missed. The edges' error also passes into the formation energies of charged states, and of those with a shallow or localised carrier.", "The chemical potentials rest on energies at 0 K in r²SCAN, by our DFT code, of the elements, the host and any competing phases, each relaxed within its symmetry and searched for lower magnetic states in small cells. Those phases were picked from lists of known and predicted crystals by earlier calculations and learned potentials' estimates, so one may have been missed. Unmeasured cells that seem to be only the host with a little of the guest weren't counted.", "The potentials depend on a compound of which our lists have no measured structure. If it isn't really so stable, the defect would usually cost less."], "on HSE06": ["Our DFT code then relaxed the perfect cell and three of the defect's structures in HSE06, on the same lattice. The perfect cell's atoms moved by up to 0.01 Å, which gained 0.01 eV, and the defect's structures were given the same moves beforehand. The valence-band top and the gap of 6.46 eV are HSE06's by our DFT code for the crystal's own cell, whose atoms were relaxed likewise, but on a k-mesh and with its symmetry kept. That widened the gap by 0.01 eV.", "At each structure's end our DFT code searched for a lower electronic state, with the net spin free. The atoms were held in that search, so it can miss a state that is lower only once they have moved. For the states that count it found none more than 0.03 eV lower.", "With r²SCAN, VASP also relaxed the states that are stable or nearly so in a larger supercell, of 252 atoms whose images lie 14.5 Å apart, and corrected them likewise. That changed their energies by −0.04 eV at +1, −0.01 eV at 0 and −0.02 eV at −1. HSE06 wasn't run in that cell, and its energies at those charges are given the same changes. Any other charge takes the change of the nearest one that was repeated.", "As the Fermi level rises through the gap, the defect's charge goes from +1 to −1. (+1/−1) lies 4.38 eV above the valence-band top and 2.08 eV below the conduction-band bottom. It takes more than one electron at once (negative U), and there the charge 0 lies 0.41 eV higher.", "Counting from the valence-band top, the study from r²SCAN's energies, in HSE06's gap of 6.45 eV on r²SCAN's structure, has (+1/−1) at 4.24 eV.", "At a charge of +1, it has 4 O at 1.66 Å, where Si had 4 O at 1.62 Å. At a charge of −1, it has 4 O at 1.81 to 1.93 Å, where Si had 4 O at 1.62 Å, and lies 0.4 Å off the site.", "The defect's own relaxation in HSE06 gained 0.03 eV at +1, 0.02 eV at 0 and 0.02 eV at −1.", "The following capture's numbers are only for information, and aren't settled, since one of its two states isn't counted as stable. At a charge of −1 the defect can capture a hole from the valence-band top, which frees 3.97 eV. The atoms then move, by 2.4 amu^½ Å in mass-weighted distance, and give 1.44 eV to phonons, so the emission peaks at 2.53 eV. Of that relaxation, 0.33 eV is the correction for the cell's size, mostly for the ions' polarisation beyond it. The motion and its forces are only those within the cell. By the forces that set off that motion, the phonons' mean energy is 68 meV, and so the Huang–Rhys factor is 21. That makes the band 0.74 eV wide at half its height in the cold, and 0.79 eV at 300 K. The two states' parabolas cross 1.1 eV up, which is the classical barrier to capture without light. Any error in HSE06's gap passes into these energies. This capture is at the level (0/−1), 3.97 eV above the valence-band top and 2.49 eV below the conduction-band bottom. That isn't among the levels above, since the state at a charge of 0 misses being stable by 0.41 eV where it comes nearest. In that state, with one unpaired electron and 79% of the atoms' spin on one As and two O, it has 4 O at 1.74 to 1.80 Å, where Si had 4 O at 1.62 Å.", "HSE06 often makes so wide a gap too narrow, by a few tenths of an eV or, in the widest, by over 2 eV, so levels may lie further from one edge or both than is given, and one just inside the true gap may be missed."], "on DD-RSH-CAM": ["Our DFT code then relaxed the perfect cell and three of the defect's structures in DD-RSH-CAM, on the same lattice. The perfect cell's atoms moved by up to 0.01 Å, which gained 0.12 eV, and the defect's structures were given the same moves beforehand. The valence-band top and the gap of 8.00 eV are DD-RSH-CAM's by our DFT code for the crystal's own cell, whose atoms were relaxed likewise, but on a k-mesh and with its symmetry kept. That narrowed the gap by 0.01 eV. DD-RSH-CAM's share of exact exchange falls from 100% at short range to 26% at long range, which is the inverse of the crystal's electronic permittivity, and is half way between at 0.3 Å. Where a band edge is made of d levels whose shell isn't full, DD-RSH-CAM's gap can be far too wide: by 1 to 3 eV in the monoxides from MnO to NiO (Liu et al., 2020, J. Phys.: Condens. Matter 32, 015502). In our tests it is 0.7 eV too wide in TiO₂, whose shell is empty, and in LiCoO₂, whose cobalt has no moment, it is 6.5 eV where HSE06 gives 4.2.", "At each structure's end our DFT code searched for a lower electronic state, with the net spin free. The atoms were held in that search, so it can miss a state that is lower only once they have moved. For the states that count it found none more than 0.03 eV lower.", "With r²SCAN, VASP also relaxed the states that are stable or nearly so in a larger supercell, of 252 atoms whose images lie 14.5 Å apart, and corrected them likewise. That changed their energies by −0.04 eV at +1, −0.01 eV at 0 and −0.02 eV at −1. DD-RSH-CAM wasn't run in that cell, and its energies at those charges are given the same changes. Any other charge takes the change of the nearest one that was repeated.", "As the Fermi level rises through the gap, the defect's charge goes from +1 to −1. (+1/−1) lies 5.59 eV above the valence-band top and 2.40 eV below the conduction-band bottom. It takes more than one electron at once (negative U), and there the charge 0 lies 0.42 eV higher.", "Counting from the valence-band top, the study from r²SCAN's energies, in HSE06's gap of 6.4 eV, has (+1/−1) at 4.24 eV. That puts (+1/−1) 2.21 eV below HSE06's conduction-band bottom.", "At a charge of +1, it has 4 O at 1.66 Å, where Si had 4 O at 1.62 Å. At a charge of −1, it has 4 O at 1.79 to 1.93 Å, where Si had 4 O at 1.62 Å, and lies 0.4 Å off the site.", "The defect's own relaxation in DD-RSH-CAM gained 0.05 eV at +1, 0.05 eV at 0 and 0.05 eV at −1.", "The following capture's numbers are only for information, and aren't settled, since one of its two states isn't counted as stable. At a charge of −1 the defect can capture a hole from the valence-band top, which frees 5.17 eV. The atoms then move, by 2.3 amu^½ Å in mass-weighted distance, and give 1.52 eV to phonons, so the emission peaks at 3.65 eV. Of that relaxation, 0.34 eV is the correction for the cell's size, mostly for the ions' polarisation beyond it. The motion and its forces are only those within the cell. By the forces that set off that motion, the phonons' mean energy is 71 meV, and so the Huang–Rhys factor is 22. That makes the band 0.77 eV wide at half its height in the cold, and 0.82 eV at 300 K. The two states' parabolas cross 2.2 eV up, which is the classical barrier to capture without light. Any error in DD-RSH-CAM's gap passes into these energies. This capture is at the level (0/−1), 5.17 eV above the valence-band top and 2.83 eV below the conduction-band bottom. That isn't among the levels above, since the state at a charge of 0 misses being stable by 0.42 eV where it comes nearest. In that state, with one unpaired electron and 81% of the atoms' spin on one As and two O, it has 4 O at 1.72 to 1.79 Å, where Si had 4 O at 1.62 Å."]}, "run_times": ["HSE06 single point, with a search for lower states, in our DFT code, 2 runs (96 atoms): 385 to 768 s each on 8 vCPUs (AMD EPYC, Intel Xeon).", "HSE06 relaxation, with a search for lower states, in our DFT code, 4 runs (96 atoms): 219 to 932 s each on 8 vCPUs (AMD EPYC).", "HSE06 band edges of the host in our DFT code (12 atoms): 14 s on 16 vCPUs (AMD EPYC).", "HSE06 relaxation of the host's own cell in our DFT code (12 atoms): 37 s on 8 vCPUs (Intel Xeon).", "HSE06 band edges of the host in our DFT code (12 atoms): 145 s on 8 vCPUs (Intel Xeon).", "DD-RSH-CAM single point, with a search for lower states, in our DFT code, 2 runs (96 atoms): 680 to 1,282 s each on 8 vCPUs (AMD EPYC, Intel Xeon).", "DD-RSH-CAM relaxation, with a search for lower states, in our DFT code, 4 runs (96 atoms): 500 to 2,223 s each on 8 vCPUs (AMD EPYC, Intel Xeon).", "DD-RSH-CAM band edges of the host in our DFT code (12 atoms): 18 s on 16 vCPUs (AMD EPYC).", "DD-RSH-CAM relaxation of the host's own cell in our DFT code (12 atoms): 68 s on 8 vCPUs (AMD EPYC).", "DD-RSH-CAM band edges of the host in our DFT code (12 atoms): 216 s on 8 vCPUs (Intel Xeon).", "HSE06 single point of a reference in our DFT code, 2 runs (2 atoms): 11 to 57 s each on 8 vCPUs (AMD EPYC).", "r²SCAN single point, with a search for lower states, in our DFT code, 3 runs (96 atoms): 43 to 190 s each on 8 vCPUs (AMD EPYC, Intel Xeon).", "r²SCAN single point of a reference in our DFT code, 2 runs (2 atoms): 3 to 6 s each on 8 vCPUs (AMD EPYC).", "G₀W₀ of the host in our DFT code (12 atoms): 8 s on 16 vCPUs (AMD EPYC).", "G₀W₀ of a doped supercell in our DFT code, 2 runs (96 atoms): 134 to 143 s each on 16 vCPUs (Intel Xeon)."]}